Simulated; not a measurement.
{"material": "amorphous AlN", "nominal_atomic_percent": {"Al": 50.0, "N": 50.0}, "how_its_cells_were_made": "The learned potential PET-MAD-S 1.6 cooled 6 melts of about 100 atoms (starting temperature 3400 to 3800 K) at 75 to 83 K/ps, with its pressure corrected to DFT's, to 45% of their starting temperature, and then to 300 K in a few ps. VASP, in r²SCAN+rVV10 without spin, then relaxed each glass's atoms and volume at 0 K. Springs kept the hot anions from pairing. So fast a quench leaves more disorder than a real glass has, and the composition may really crystallise or unmix.", "cells": 6, "density": {"method": "The volume that VASP's r²SCAN+rVV10 gave after the learned potential's quench.", "known_error": "It was 4% from the measured density (root mean square) in 45 oxide glasses and dense films.", "g_per_cm3": 3.09}, "thermal_conductivity": {"method": "Calculated by the harmonic theory of Allen and Feldman, in r²SCAN+rVV10 without spin, by our plane-wave PAW DFT code. That relaxed each cell's atoms again at its volume, to 0.003 eV/Å, and found its force constants by perturbation theory, at 500 eV and Γ. They were interpolated to 4×4×4 wavevectors, with the long-ranged forces of the Born charges. A mode's diffusivity sums its couplings to the others by the heat flux, and we gave that sum's delta function a Gaussian's standard deviation of 1.7 meV, which is four spacings of the lower half of the modes. The modes have Bose–Einstein statistics, and the structure is frozen at every temperature. Anharmonicity, the long free paths of sound waves, any electrons' heat and a film's interfaces are left out.", "known_error": "It usually reads low, and it failed its check on films. For about 55 bulk oxide glasses at room temperature, it gave a median 0.8 of the measured value, and 0.65 to 1.1 for eight in ten. About a quarter of those were measured as diffusivities, which we multiplied by our own heat capacities. For 19 oxide and nitride films the median was 0.8 too, but that range was 0.5 to 1.6, and it predicted the changes between one laboratory's films no better than assuming none. In–Zn and In–Ga–Zn oxides read 0.45 to 0.75, and no oxide of Hf or Zr could be checked. Other temperatures are nearly unchecked, and the cold values can be much lower still, as Si₃N₄'s was at 100 K.", "numerical_tests": "In tests on three to fourteen oxide cells each, other k-points, a higher cutoff or HSE06 moved the value at 300 K by under 2%. Twice the atoms moved Al₂O₃'s by 2%, and SiO₂'s by −1 ± 8%. VASP's force constants, with our own sum, agreed within 3% in two cells.", "cautions": ["Some of these results are doubtful; see the notes after them."], "at_300_k_w_per_m_k": 1.67, "its_standard_error_over_the_cells": 0.02, "by_cell_at_300_k_w_per_m_k": {"1": 1.68, "2": 1.66, "3": 1.7, "4": 1.65, "5": 1.62, "6": 1.73}, "thermal_diffusivity_at_300_k_mm2_per_s": 0.716, "by_temperature_w_per_m_k": {"100 K": 0.611, "150 K": 1.0, "200 K": 1.3, "250 K": 1.52, "300 K": 1.67, "400 K": 1.87, "500 K": 1.99, "600 K": 2.05}, "notes_on_the_results": {"cautions": ["In cells 1, 2 and 6, halving or doubling the Gaussian changes the value at 300 K by 10 to 13%.", "In every cell, halving or doubling the Gaussian changes the value at 100 K by 16 to 29%."]}}, "minimum_thermal_conductivity": {"method": "Cahill and Pohl's formula, for comparison, with the speeds of sound from Voigt's averages of VASP's r²SCAN+rVV10 elastic constants. For those a learned potential proposed how the ions follow a strain.", "known_error": "For about 75 oxides and nitrides, the value at 300 K was a median 1.0 times the measured one, and 0.7 to 1.6 for eight in ten. Such cells' Young's moduli average about a fifth under the measured ones, so the speeds are probably a tenth low.", "longitudinal_and_transverse_speeds_km_per_s": [9.86, 5.71], "at_300_k_w_per_m_k": 1.6, "at_high_temperature_w_per_m_k": 2.4}, "thermodynamics": {"method": "Our harmonic sums over the same r²SCAN+rVV10 modes of our DFT code, at constant volume.", "known_error": "They weren't checked against measurements. They leave out anharmonicity, expansion, the glass transition and the configurational entropy.", "heat_capacity_j_per_g_k": {"100 K": 0.175, "150 K": 0.347, "200 K": 0.51, "250 K": 0.647, "300 K": 0.757, "400 K": 0.909, "500 K": 1.0, "600 K": 1.06}, "vibrational_entropy_at_300_k_j_per_k_and_mole_of_atoms": 11.4, "zero_point_energy_mev_per_atom": 94.9}, "vibrations": {"method": "Our sums over the same harmonic r²SCAN+rVV10 modes and Allen–Feldman diffusivities of our DFT code, with the cells pooled. A participation ratio is 1 where all atoms share a mode's energy equally.", "known_error": "They weren't checked against measurements. In four cells of various glasses, VASP's wavenumbers agreed within about 5 cm⁻¹ (root mean square). So small a cell describes the lowest band poorly, and overstates a localised mode's participation ratio.", "columns": ["per cent of the modes", "their mean diffusivity in mm²/s", "per cent of the conductivity at 300 K", "their mean participation ratio at Γ", "per cent of the infrared intensity at Γ, by the Born charges of every cell"], "by_wavenumber_per_cm": {"0 to 50": [0.1, 6.108, 1.1, null, 0.0], "50 to 100": [0.6, 3.823, 5.2, 0.13, 0.1], "100 to 150": [2.3, 1.827, 9.2, 0.33, 0.4], "150 to 200": [4.7, 1.0, 10.0, 0.47, 0.6], "200 to 250": [6.9, 0.873, 12.2, 0.45, 1.0], "250 to 300": [7.7, 0.864, 12.9, 0.44, 1.3], "300 to 350": [7.5, 0.891, 12.2, 0.46, 1.4], "350 to 400": [6.6, 0.824, 9.5, 0.46, 2.0], "400 to 450": [6.0, 0.7, 6.7, 0.48, 2.6], "450 to 500": [6.3, 0.558, 5.2, 0.46, 5.0], "500 to 550": [7.2, 0.449, 4.4, 0.43, 8.3], "550 to 600": [7.1, 0.375, 3.3, 0.42, 12.2], "600 to 650": [6.8, 0.295, 2.2, 0.37, 15.5], "650 to 700": [6.5, 0.257, 1.7, 0.31, 18.5], "700 to 750": [6.2, 0.25, 1.4, 0.3, 14.1], "750 to 800": [5.8, 0.243, 1.1, 0.28, 8.2], "800 to 850": [4.8, 0.244, 0.8, 0.26, 4.0], "850 to 900": [3.6, 0.25, 0.6, 0.2, 2.6], "900 to 950": [2.4, 0.212, 0.3, 0.13, 1.2], "950 to 1000": [0.7, 0.118, 0.0, 0.05, 0.7], "1000 to 1050": [0.1, 0.043, 0.0, 0.02, 0.1]}}, "dielectric_response": {"method": "Perturbation theory in r²SCAN+rVV10 by our DFT code, on a shifted 2×2×2 mesh, with the ions' part from the harmonic modes at Γ. One soft mode can dominate that part in a cell, so these are medians over every cell.", "known_error": "These weren't themselves checked against measurements. In 356 oxide cells both constants were a median 2% above those of a method in VASP, whose static constant erred by about 25% against measured oxides. That one was 1.6 to 1.8 times too high for five of nine films with much La or Zr, and only 0.4 to 0.6 of the four highest measured constants, those of Nb₂O₅, SrTa₂O₆, LaLuO₃ and a bismuth borate.", "electronic_dielectric_constant": 4.42, "static_dielectric_constant": 10.5, "mean_born_charges_e": {"Al": 2.6, "N": -2.6}}, "run_times": ["r²SCAN+rVV10 relaxation, perturbation theory with a field and Allen–Feldman sums in our DFT code, 6 runs (100 atoms): 312 to 351 s each on 16 vCPUs (AMD EPYC)."]}